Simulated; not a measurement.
{"formula": "Nb2MoO8", "space_group": "P1", "property": "infrared spectrum", "method": {"name": "r²SCAN, from the harmonic vibrations at Γ and the Born charges", "program": "our DFT code", "known_error": "In our tests of r²SCAN on 200 measured infrared and Raman lines of 41 crystals, half of the frequencies were within 1.6% and nine in ten within 7%, soft ones worst, but no intensity was compared with a measurement."}, "notes": ["By symmetry, the optical modes are 30A, seen in both Raman and infrared spectra.", "Only a few kinds of bond are examined in naming a mode's motion, so it may also stretch others.", "The lines are at their harmonic, transverse frequencies. Stability away from Γ wasn't calculated. Intensities are areas, averaged over directions and for a mole of the formula as it's written. A relative one has the largest as 100. Only the main shares of the kinetic energy are given.", "The remaining notes are on the crystal's structure and ground state.", "The gap in r²SCAN is typically 20 to 30% too narrow, by our tests."], "values": {"infrared_active_lines": 30, "strongest_line_cm-1": 697, "its_intensity_km_per_mol": 3946, "total_intensity_km_per_mol": 22079, "highest_polar_longitudinal_frequency_cm-1": 994, "lines": [{"frequency_cm-1": 61, "symmetry": "A", "relative_intensity": 0, "raman_active": true, "kinetic_energy": "Mo 40%, O 35%, Nb 24%"}, {"frequency_cm-1": 90, "symmetry": "A", "relative_intensity": 0, "raman_active": true, "kinetic_energy": "Mo 41%, Nb 29%, O 29%"}, {"frequency_cm-1": 108, "symmetry": "A", "relative_intensity": 0, "raman_active": true, "kinetic_energy": "Nb 76%, O 22%"}, {"frequency_cm-1": 136, "symmetry": "A", "relative_intensity": 0, "raman_active": true, "kinetic_energy": "Nb 91%"}, {"frequency_cm-1": 194, "symmetry": "A", "relative_intensity": 18, "raman_active": true, "kinetic_energy": "O 80%, Nb 17%"}, {"frequency_cm-1": 202, "symmetry": "A", "relative_intensity": 26, "raman_active": true, "kinetic_energy": "O 73%, Mo 15%"}, {"frequency_cm-1": 210, "symmetry": "A", "relative_intensity": 23, "raman_active": true, "kinetic_energy": "O 76%, Nb 21%"}, {"frequency_cm-1": 212, "symmetry": "A", "relative_intensity": 1, "raman_active": true, "kinetic_energy": "O 91%"}, {"frequency_cm-1": 234, "symmetry": "A", "relative_intensity": 24, "raman_active": true, "kinetic_energy": "O 82%, Nb 17%"}, {"frequency_cm-1": 245, "symmetry": "A", "relative_intensity": 9, "raman_active": true, "kinetic_energy": "O 75%, Nb 18%"}, {"frequency_cm-1": 271, "symmetry": "A", "relative_intensity": 2, "raman_active": true, "kinetic_energy": "O 94%"}, {"frequency_cm-1": 280, "symmetry": "A", "relative_intensity": 8, "raman_active": true, "kinetic_energy": "O 89%"}, {"frequency_cm-1": 284, "symmetry": "A", "relative_intensity": 4, "raman_active": true, "kinetic_energy": "O 94%"}, {"frequency_cm-1": 298, "symmetry": "A", "relative_intensity": 0, "raman_active": true, "kinetic_energy": "O 94%"}, {"frequency_cm-1": 316, "symmetry": "A", "relative_intensity": 25, "raman_active": true, "kinetic_energy": "O 87%"}, {"frequency_cm-1": 324, "symmetry": "A", "relative_intensity": 2, "raman_active": true, "kinetic_energy": "O 78%, Nb 16%"}, {"frequency_cm-1": 326, "symmetry": "A", "relative_intensity": 8, "raman_active": true, "kinetic_energy": "O 85%"}, {"frequency_cm-1": 328, "symmetry": "A", "relative_intensity": 6, "raman_active": true, "kinetic_energy": "O 73%, Nb 15%"}, {"frequency_cm-1": 360, "symmetry": "A", "relative_intensity": 11, "raman_active": true, "kinetic_energy": "O 69%, Mo 17%"}, {"frequency_cm-1": 370, "symmetry": "A", "relative_intensity": 34, "raman_active": true, "kinetic_energy": "O 72%, Mo 15%"}, {"frequency_cm-1": 468, "symmetry": "A", "relative_intensity": 72, "raman_active": true, "kinetic_energy": "O 95%", "motion": "stretches Nb–O"}, {"frequency_cm-1": 485, "symmetry": "A", "relative_intensity": 16, "raman_active": true, "kinetic_energy": "O 71%, Mo 16%"}, {"frequency_cm-1": 489, "symmetry": "A", "relative_intensity": 10, "raman_active": true, "kinetic_energy": "O 80%"}, {"frequency_cm-1": 630, "symmetry": "A", "relative_intensity": 0, "raman_active": true, "kinetic_energy": "O 99%", "motion": "stretches Nb–O"}, {"frequency_cm-1": 697, "symmetry": "A", "relative_intensity": 100, "raman_active": true, "kinetic_energy": "O 91%", "motion": "stretches Nb–O"}, {"frequency_cm-1": 718, "symmetry": "A", "relative_intensity": 2, "raman_active": true, "kinetic_energy": "O 90%", "motion": "stretches Nb–O"}, {"frequency_cm-1": 765, "symmetry": "A", "relative_intensity": 50, "raman_active": true, "kinetic_energy": "O 89%", "motion": "stretches Mo–O"}, {"frequency_cm-1": 768, "symmetry": "A", "relative_intensity": 78, "raman_active": true, "kinetic_energy": "O 95%", "motion": "stretches Nb–O and Mo–O"}, {"frequency_cm-1": 869, "symmetry": "A", "relative_intensity": 28, "raman_active": true, "kinetic_energy": "O 91%", "motion": "stretches Mo–O"}, {"frequency_cm-1": 957, "symmetry": "A", "relative_intensity": 0, "raman_active": true, "kinetic_energy": "O 96%", "motion": "stretches Nb–O and Mo–O"}]}, "structure": {"cell": {"a": 3.855, "b": 3.982, "c": 10.274, "alpha": 89.59, "beta": 79.19, "gamma": 89.85}, "sites": [["Nb", "1a", 0, 0, 0], ["Nb", "1a", 0.3686, 0.1323, 0.2625], ["Mo", "1a", 0.2764, 0.1532, 0.6317], ["O", "1a", 0.1059, 0.0658, 0.8135], ["O", "1a", 0.238, 0.5828, 0.6315], ["O", "1a", 0.2877, 0.0742, 0.4492], ["O", "1a", 0.3681, 0.5784, 0.2603], ["O", "1a", 0.4761, 0.0607, 0.0486], ["O", "1a", 0.7226, 0.0939, 0.6315], ["O", "1a", 0.8936, 0.072, 0.2135], ["O", "1a", 0.9983, 0.5542, 0.0014]], "relaxed_in": "r²SCAN", "starting_structure": "a calculated one from the Alexandria database"}, "ground_state": {"method": "r²SCAN", "program": "our DFT code", "energy_above_hull_meV_per_atom": 14, "magnetic_order": "none"}, "repeats": [{"of": "the infrared spectrum", "report": ["The force constants were calculated again, by displacements in VASP with r²SCAN, on the first calculation's structure, with no atom relaxed again. The highest mode lies at 958 cm⁻¹. The line at 697 cm⁻¹ moves to 701. The strengths rest on Born charges from finite fields in VASP with r²SCAN. The strongest line, at 701 cm⁻¹ and of symmetry A, has 3910 km/mol for each formula unit. All the infrared modes together have 21862, or 141.14 km/mol for each Å³. The strongest has 18% of the whole spectrum's strength. The next, at 770 cm⁻¹, is 81% as strong as the strongest, so a small error could make them change places."]}], "notes_on_the_results": {"notes": ["The Born charges, as means over directions and each element's atoms, are 7.06 for Nb, 7.24 for Mo and −2.67 for O. A line's dipole needn't follow from the mean Born charges, since their principal values run from 5.56 to 8.67 for Mo and from −7.11 to −0.76 for O."]}, "run_times": {"this_property": ["Our DFT code, r²SCAN DFPT Γ-point phonons, permittivity and Born charges with their ground state (11 atoms, 112 k-points, further k-points of its own for the field's response): 43 s on 16 vCPUs (AMD EPYC)."]}}